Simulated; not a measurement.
{"formula": "Sr3AlN3", "space_group": "P6_3/m", "property": "spin–orbit splittings at the band edges", "method": {"name": "r²SCAN with spin–orbit coupling", "program": "dft", "known_error": "In our tests on 11 semiconductors with no atom heavier than tellurium, r²SCAN's split-off energies were typically 5% under the measured ones (in Carrier and Wei, arXiv:cond-mat/0403409), while its gaps are usually too narrow, and its spin splittings have had only one test against measurement (Sakano et al., arXiv:1205.3005)."}, "notes": ["The bands, and so the gap, were made self-consistent with spin–orbit coupling, with no atom moved.", "The crystal has an inversion, which with time reversal keeps every level twofold, so no band's spins are split."], "values": {"r²SCAN_gap_without_the_coupling_eV": 0.82, "r²SCAN_gap_with_the_coupling_eV": 0.82, "valence_top_at": "Γ", "conduction_bottom_at": "Γ", "valence_spin_splitting_meV": 0, "valence_spin_splitting_coefficient_α_eV_Å": 0, "conduction_spin_splitting_meV": 0, "conduction_spin_splitting_coefficient_α_eV_Å": 0}, "structure": {"cell": {"a": 7.603, "c": 5.37}, "sites": [["Sr", "6h", 0.359, 0.0733, 0.25], ["Al", "2c", "1/3", "2/3", 0.25], ["N", "6h", 0.1061, 0.6951, 0.25]], "relaxed_in": "r²SCAN", "starting_structure": "a calculated one from the Materials Project"}, "ground_state": {"method": "r²SCAN", "program": "dft", "energy_above_hull_meV_per_atom": 49, "magnetic_order": "none"}, "notes_on_the_results": {"notes": ["Without the coupling, neither edge is a threefold level that lies clear of the other bands, so no split-off energy is given.", "The remaining notes are on the crystal's structure and ground state.", "Another structure of this formula, one built by analogy with a form of Ca₃AlN₃, in space group P2_1/c, lies 35 meV per atom below the crystal.", "At its size, the gap in r²SCAN is typically 20 to 40% too narrow, by our tests, and can be under half the real one."]}, "run_times": {"this_property": ["r²SCAN+SOC single point with band energies (14 atoms, 80 k-points, with a search for the band edges over many further k-points): 9 s on 16 vCPUs (AMD EPYC)."]}}